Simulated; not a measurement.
{"formula": "Mg2AgAl3", "space_group": "R-3m", "property": "Bader charges", "method": {"name": "r²SCAN, with Bader's analysis of the density", "program": "our DFT code", "known_error": "In our tests on over 100 crystals, our DFT code's and VASP's mean charges of an element differed by 0.01 e in the median, and by about 0.3 e at most, in perchlorates, where our DFT code's match a calculation with all the electrons."}, "notes": ["A Bader charge is not an oxidation state: in a salt it's usually smaller, and in an alloy it also counts how the atoms share the space.", "Our own script averages the atoms' charges, and gives any maximum of the density on a bond between two like atoms of a non-metal or metalloid to those atoms.", "Electrons between the atoms, as in an electride, count as an atom's unless the density has a maximum there."], "caution": "The crystal's structure or ground state is in some doubt; see the notes after the results.", "structure": {"cell": {"a": 5.411, "c": 12.939}, "sites": [["Mg", "6c", 0, 0, 0.3756], ["Ag", "3a", 0, 0, 0], ["Al", "9d", 0.5, 0, 0.5]], "relaxed_in": "r²SCAN", "starting_structure": "a calculated one from the Alexandria database"}, "values": {"mean_charges_e": {"Mg": 1.56, "Ag": -2.01, "Al": -0.37}, "mean_basin_volumes_Å3": {"Mg": 6.9, "Ag": 29.8, "Al": 21.9}}, "ground_state": {"method": "r²SCAN", "program": "our DFT code", "energy_above_hull_meV_per_atom": 40, "magnetic_order": "none"}, "notes_on_the_results": {"notes": ["The remaining notes are on the crystal's structure and ground state.", "Another structure of this formula, one built by analogy with a form of Ce₂AgAl₃, in space group P6_3/mmc, lies 31 meV per atom below the crystal."]}, "run_times": {"this_property": ["Our DFT code, r²SCAN single point with Bader charges (6 atoms, 1,024 k-points): 15 s on 4 vCPUs (AMD EPYC)."]}}